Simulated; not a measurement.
{"material": "amorphous SiO₂/largely crystalline HfO₂ with an oxide layer of 75% Mg and 25% Sr", "family": "dipole layers between amorphous silica and largely crystalline hafnia", "design": {"dopant": "Sr", "codopant": "Mg", "share": 75}, "added_cations_1e14_per_cm2": {"Mg": 5.44, "Sr": 1.81}, "method": "Learned potentials made this structure. NEP89 quenched the two films, and PET-MAD relaxed them, and then, with every mass set to 25 u, melted the middle of the stack at 5000 K, held it at 3200 K for 4.5 ps, cooled it to 1400 K in 9 ps and then to 100 K, and relaxed it. r²SCAN at 500 eV (PAW, Γ point, dipole correction) then relaxed it for up to 12 steps, towards 0.12 eV/Å. Atoms tagged 0 stayed where the potentials put them, and those tagged 2 moved as one body. The undoped stacks' and crystalline oxides' values were calculated beforehand in the DFT code, with the same PAW files. A threshold shift is the vacuum step of a blank, which is the same stack with a layer of HfO₂, less this stack's.", "check_against_measurements": "This method missed its check: for six elements, differences between mean shifts were 0.32 V off, where 0.25 was allowed and predicting no change gives 0.44. That supports a large change's direction, and not its size. The other quantities are unchecked. Measured with Sr alone, in other stacks: the most negative of five caps of unknown dose (Kirsch et al., Applied Physics Letters, 2008), whose shifts were 0.25 to 0.6 V in size (Sivasubramani et al., VLSI Symposium 2007).", "limits": "There is no silicon channel, gate metal or fixed charge, and the layer was put at the interface by hand. The potentials have no explicit long-range electrostatics. PET-MAD's energies favour large dipoles more than r²SCAN's do, so it probably exaggerates differences between layers. The slab's free faces can set its gap. The melt's height is fixed by an assumed volume for each oxide, which the added thickness mostly repeats.", "note": "This is one small glass. Its step scatters from glass to glass by 0.6 to 1.2 V, depending on the layer, so only the mean of many is a prediction. A state's shares are as the DFT code divides it among the atoms, and another division would give other shares.", "zero_of_the_shifts": "The blank only adds HfO₂ to HfO₂, which should shift nothing, yet its vacuum step lies 0.26 ± 0.05 V from that of the stack with no layer, for an unknown cause. So the zero of these shifts is unsure by about that much, and those from the blank were mostly more negative than the measured ones.", "threshold_shift_of_all_cells_V": {"mean": -0.595, "standard_error": 0.08, "cells": 128, "mean_from_the_stack_with_no_layer": -0.33}, "r2SCAN": {"vacuum_step_hafnia_less_silica_eV": -1.583, "slab_gap_eV": 4.04, "highest_filled_state_shares": {"O": 0.94, "Si": 0.04, "Hf": 0.0, "Mg": 0.02, "Sr": 0.0}, "lowest_empty_state_shares": {"O": 0.4, "Si": 0.0, "Hf": 0.6, "Mg": 0.0, "Sr": 0.0}, "threshold_shift_V": -0.005, "largest_force_left_eV_per_angstrom": 0.116, "dopants": {"Mg": {"effective_coordination_number": 4.15, "oxygen_bond_angstrom": 2.033, "share_of_its_oxygens_on_Si": 0.52, "share_of_its_oxygens_on_Hf": 0.57}, "Sr": {"effective_coordination_number": 5.26, "oxygen_bond_angstrom": 2.511, "share_of_its_oxygens_on_Si": 0.45, "share_of_its_oxygens_on_Hf": 0.64}}, "Si_O_Si_bridges": 42, "oxygens_on_one_Si": 12, "O_O_bonds": 0}, "structure_from_the_learned_potentials": {"cell_angstrom": [10.5, 10.5, 28.0], "elements": "O Si O O Si O O O O O O O Si Si O O Si Si O O Si O O O O O O Si Si O Si Si O Si Si Si O Si O O O Si Si O O O O O Si Si O O Si Si O O O O O O Si O O O O Si O O O O Si O O O O Hf O O Hf O O O O O O O Hf O O O O O O Hf O O O O Hf O O O Hf Hf O O Hf Hf O O O O O O O O Hf O Hf O Hf Hf O Hf O Hf O Hf O Hf Hf O Hf O O Hf O Hf Hf O O Hf O Hf Mg Mg O Mg O Sr O O Mg Mg O O Sr O Mg O", "tags": "1110101000100111000001001001111110110001010111110001001000010100101100101222221122111122212121221122121111222111111212221222212121112121222112111111111111111111", "positions_angstrom": [[3.104, 6.049, 9.983], [9.508, 7.6, 11.307], [10.23, 10.186, 10.234], [10.174, 3.996, 5.202], [5.777, 3.146, 11.073], [6.128, 1.006, 5.68], [5.809, 1.775, 10.197], [4.032, 7.667, 8.303], [0.287, 7.834, 7.518], [8.171, 8.088, 7.867], [5.839, 8.855, 13.335], [9.475, 1.37, 5.593], [5.433, 10.312, 6.574], [3.351, 4.526, 9.537], [9.703, 7.855, 9.735], [8.918, 1.15, 11.96], [9.619, 8.668, 8.267], [2.504, 10.096, 6.835], [2.319, 4.42, 5.58], [2.261, 8.677, 6.033], [0.765, 8.012, 5.973], [6.784, 6.702, 9.912], [1.303, 0.606, 6.462], [10.314, 9.224, 5.362], [8.52, 6.334, 11.708], [5.412, 8.695, 6.256], [7.575, 3.194, 5.504], [1.251, 0.22, 14.409], [5.031, 7.73, 12.487], [4.656, 4.061, 10.388], [7.036, 5.884, 11.277], [9.424, 1.028, 10.355], [10.224, 4.523, 9.862], [4.936, 7.294, 6.999], [1.129, 3.326, 13.872], [0.659, 3.539, 10.724], [6.409, 2.52, 7.806], [6.594, 1.3, 8.867], [6.242, 6.45, 7.446], [2.176, 3.626, 10.208], [8.523, 5.543, 8.426], [9.315, 10.227, 12.784], [10.264, 0.127, 6.247], [8.132, 1.188, 9.408], [8.275, 7.309, 14.49], [3.615, 7.637, 13.373], [7.107, 4.219, 11.099], [5.926, 6.313, 12.41], [9.132, 2.937, 5.91], [0.816, 5.0, 5.834], [6.099, 10.469, 8.057], [2.318, 8.408, 10.684], [6.217, 2.586, 6.181], [9.75, 4.507, 8.299], [0.463, 3.669, 12.352], [9.269, 3.171, 7.514], [0.504, 5.069, 7.432], [4.152, 6.164, 6.122], [0.719, 6.55, 5.27], [4.746, 8.029, 10.918], [3.755, 4.588, 6.353], [0.442, 4.387, 14.927], [2.544, 9.824, 8.428], [3.454, 4.271, 7.917], [0.264, 7.082, 12.149], [7.463, 6.754, 8.439], [5.909, 2.693, 12.61], [0.108, 2.114, 10.219], [3.888, 0.28, 6.433], [4.923, 3.544, 5.854], [3.521, 7.634, 9.885], [9.679, 10.195, 7.709], [5.713, 10.431, 15.523], [2.728, 2.361, 20.778], [0.003, 2.353, 20.973], [4.133, 7.602, 21.268], [2.761, 0.604, 22.729], [8.012, 0.605, 22.73], [10.312, 4.338, 17.015], [6.295, 5.997, 17.975], [10.496, 5.849, 20.977], [8.006, 4.104, 22.744], [2.843, 0.044, 14.185], [0.698, 9.911, 15.674], [4.3, 2.244, 17.148], [5.859, 7.492, 15.677], [9.379, 4.1, 21.269], [2.756, 4.101, 22.739], [0.322, 0.598, 22.788], [5.744, 4.353, 15.602], [2.72, 5.847, 20.781], [6.182, 9.003, 18.289], [7.97, 5.847, 20.783], [7.288, 5.71, 15.353], [7.979, 2.363, 20.783], [0.003, 9.348, 20.969], [0.466, 10.053, 13.044], [3.613, 7.544, 19.09], [1.47, 2.352, 22.361], [8.009, 7.6, 22.734], [1.65, 0.78, 18.314], [5.568, 7.607, 22.798], [5.069, 7.508, 17.553], [2.506, 9.514, 18.637], [9.43, 2.607, 16.891], [9.372, 4.17, 19.04], [4.132, 4.104, 21.268], [6.721, 2.355, 22.365], [5.249, 9.352, 20.977], [8.602, 8.909, 16.641], [9.292, 0.513, 19.192], [1.586, 3.822, 18.073], [6.783, 3.393, 18.396], [3.891, 4.17, 19.133], [8.488, 10.372, 14.137], [0.318, 7.601, 22.793], [5.298, 4.207, 17.554], [5.572, 0.604, 22.791], [9.384, 7.598, 21.265], [5.565, 4.104, 22.797], [8.187, 9.395, 18.614], [4.138, 0.605, 21.265], [2.757, 7.6, 22.736], [6.716, 5.853, 22.369], [5.254, 2.356, 20.976], [8.431, 2.297, 18.546], [5.246, 5.855, 20.982], [5.334, 0.333, 17.47], [2.727, 9.351, 20.78], [2.423, 5.734, 18.597], [0.041, 8.141, 16.381], [7.169, 0.78, 17.881], [1.469, 9.348, 22.361], [8.961, 7.63, 19.127], [7.979, 9.351, 20.781], [2.792, 2.283, 18.644], [0.315, 4.099, 22.795], [9.389, 0.6, 21.263], [6.719, 9.352, 22.363], [4.092, 0.557, 19.149], [0.771, 7.309, 14.728], [1.465, 5.848, 22.365], [3.762, 5.837, 17.109], [7.273, 8.996, 14.921], [1.755, 8.165, 12.653], [9.81, 6.137, 13.718], [0.958, 6.153, 17.276], [7.856, 3.151, 12.872], [3.814, 9.249, 17.002], [2.682, 5.831, 14.94], [8.729, 5.601, 16.732], [8.801, 8.907, 12.006], [8.129, 5.82, 18.766], [1.56, 9.968, 9.933], [0.972, 8.545, 18.076], [8.234, 4.657, 13.988], [4.521, 2.204, 14.496], [0.795, 1.793, 14.307], [4.226, 9.251, 14.761], [2.699, 3.623, 13.879]]}, "structure_after_r2SCAN": {"cell_angstrom": [10.5, 10.5, 28.0], "elements": "O Si O O Si O O O O O O O Si Si O O Si Si O O Si O O O O O O Si Si O Si Si O Si Si Si O Si O O O Si Si O O O O O Si Si O O Si Si O O O O O O Si O O O O Si O O O O Si O O O O Hf O O Hf O O O O O O O Hf O O O O O O Hf O O O O Hf O O O Hf Hf O O Hf Hf O O O O O O O O Hf O Hf O Hf Hf O Hf O Hf O Hf O Hf Hf O Hf O O Hf O Hf Hf O O Hf O Hf Mg Mg O Mg O Sr O O Mg Mg O O Sr O Mg O", "tags": "1110101000100111000001001001111110110001010111110001001000010100101100101222221122111122212121221122121111222111111212221222212121112121222112111111111111111111", "positions_angstrom": [[3.041, 5.974, 9.959], [9.597, 7.288, 11.182], [10.086, 9.845, 9.946], [10.174, 3.996, 5.202], [5.772, 3.067, 11.024], [6.128, 1.006, 5.68], [5.744, 1.69, 10.164], [4.032, 7.667, 8.303], [0.287, 7.834, 7.518], [8.171, 8.088, 7.867], [5.928, 8.63, 13.136], [9.475, 1.37, 5.593], [5.433, 10.312, 6.574], [3.336, 4.46, 9.526], [9.705, 7.548, 9.63], [9.045, 0.862, 11.794], [9.619, 8.668, 8.267], [2.504, 10.096, 6.835], [2.319, 4.42, 5.58], [2.261, 8.677, 6.033], [0.765, 8.012, 5.973], [6.812, 6.656, 9.917], [1.303, 0.606, 6.462], [10.314, 9.224, 5.362], [8.586, 6.053, 11.632], [5.412, 8.695, 6.256], [7.575, 3.194, 5.504], [1.324, -0.121, 14.279], [5.079, 7.494, 12.365], [4.624, 4.003, 10.413], [7.084, 5.705, 11.185], [9.456, 0.79, 10.17], [10.168, 4.199, 9.839], [4.936, 7.294, 6.999], [1.204, 2.949, 13.688], [0.69, 3.212, 10.587], [6.409, 2.52, 7.806], [6.594, 1.3, 8.867], [6.242, 6.45, 7.446], [2.185, 3.478, 10.112], [8.523, 5.543, 8.426], [9.418, 9.958, 12.64], [10.264, 0.127, 6.247], [8.136, 1.207, 9.378], [8.356, 7.011, 14.263], [3.69, 7.372, 13.269], [7.12, 4.065, 10.929], [5.958, 6.077, 12.318], [9.132, 2.937, 5.91], [0.816, 5.0, 5.834], [6.099, 10.469, 8.057], [2.31, 8.346, 10.657], [6.217, 2.586, 6.181], [9.75, 4.507, 8.299], [0.465, 3.249, 12.21], [9.269, 3.171, 7.514], [0.504, 5.069, 7.432], [4.152, 6.164, 6.122], [0.719, 6.55, 5.27], [4.745, 7.869, 10.842], [3.755, 4.588, 6.353], [0.571, 4.053, 14.715], [2.544, 9.824, 8.428], [3.454, 4.271, 7.917], [0.368, 6.728, 11.973], [7.463, 6.754, 8.439], [5.986, 2.564, 12.532], [0.304, 1.714, 10.063], [3.888, 0.28, 6.433], [4.923, 3.544, 5.854], [3.484, 7.554, 9.847], [9.679, 10.195, 7.709], [5.811, 10.135, 15.291], [2.834, 2.014, 20.47], [0.109, 2.006, 20.665], [4.239, 7.256, 20.96], [2.867, 0.257, 22.421], [8.118, 0.258, 22.422], [10.434, 3.999, 16.752], [6.496, 5.64, 17.546], [10.602, 5.502, 20.669], [8.113, 3.757, 22.436], [2.916, -0.27, 14.054], [0.75, 9.489, 15.47], [4.414, 1.902, 16.857], [5.954, 7.204, 15.409], [9.486, 3.753, 20.961], [2.863, 3.754, 22.431], [0.428, 0.251, 22.48], [5.856, 4.038, 15.312], [2.826, 5.5, 20.473], [6.29, 8.652, 18.03], [8.076, 5.5, 20.475], [7.389, 5.447, 15.189], [8.085, 2.016, 20.475], [0.109, 9.001, 20.661], [0.571, 9.785, 12.855], [3.745, 7.186, 18.802], [1.576, 2.005, 22.053], [8.115, 7.254, 22.426], [1.777, 0.425, 17.975], [5.674, 7.26, 22.49], [5.198, 7.155, 17.275], [2.609, 9.158, 18.333], [9.478, 2.309, 16.564], [9.487, 3.83, 18.743], [4.239, 3.757, 20.96], [6.827, 2.008, 22.057], [5.355, 9.005, 20.668], [8.689, 8.569, 16.384], [9.421, 0.176, 18.887], [1.703, 3.47, 17.777], [6.894, 3.04, 18.078], [4.01, 3.821, 18.832], [8.582, 10.15, 13.979], [0.424, 7.254, 22.485], [5.407, 3.841, 17.235], [5.678, 0.257, 22.483], [9.49, 7.252, 20.957], [5.672, 3.757, 22.489], [8.296, 9.069, 18.324], [4.244, 0.259, 20.956], [2.863, 7.253, 22.428], [6.822, 5.506, 22.06], [5.36, 2.009, 20.668], [8.545, 1.953, 18.241], [5.352, 5.508, 20.674], [5.456, -0.018, 17.22], [2.833, 9.004, 20.472], [2.566, 5.385, 18.312], [0.101, 7.676, 16.176], [7.282, 0.43, 17.627], [1.575, 9.001, 22.053], [9.101, 7.297, 18.82], [8.085, 9.004, 20.473], [2.899, 1.929, 18.336], [0.421, 3.752, 22.487], [9.496, 0.253, 20.955], [6.825, 9.005, 22.055], [4.192, 0.216, 18.858], [0.882, 6.95, 14.501], [1.571, 5.501, 22.057], [3.906, 5.492, 16.824], [7.383, 8.708, 14.667], [1.775, 7.877, 12.584], [9.879, 5.783, 13.505], [1.109, 5.797, 17.004], [7.936, 2.87, 12.765], [3.935, 8.879, 16.725], [2.809, 5.458, 14.655], [8.971, 5.414, 16.463], [8.923, 8.605, 11.927], [8.285, 5.504, 18.464], [1.523, 9.912, 9.92], [1.098, 8.15, 17.827], [8.36, 4.363, 13.857], [4.575, 1.799, 14.263], [0.868, 1.45, 14.218], [4.301, 8.928, 14.61], [2.773, 3.233, 13.615]]}, "run_times": ["melt and quench of 2 cells with the learned potential PET-MAD, 64 runs (160 atoms): 2,382 to 5,599 s each on 4 vCPUs (AMD EPYC, Intel Xeon).", "r²SCAN relaxation, 128 runs (160 atoms): 110 to 929 s each on 16 vCPUs (AMD EPYC, Intel Xeon).", "HSE06 single point, 4 runs (160 atoms): 426 to 671 s each on 16 vCPUs (AMD EPYC)."]}